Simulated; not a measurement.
{"formula": "YScMg2", "space_group": "P4/mmm", "property": "magnetic ground state among collinear orders", "method": {"name": "r²SCAN", "program": "dft", "known_error": "On metals with no moment on V to Ni or in an f shell in our tests, it told rightly whether a magnet has a net moment or is an antiferromagnet in 4 of 7, gave moments to 7 of 18 that have no magnetic order, and made weak magnets' moments several times too large. Its competing phases and elements may have used any of our builds. Put on one zero, their energies agreed within 0.13 meV per atom in nine of ten, but about one magnetic run in fifty ended in another state."}, "notes": ["The moments are spins alone, and a site's is that within a sphere whose radius is about 0.4 of its atom's shortest bond."], "caution": "Some of these results are doubtful; see the notes after them.", "structure": {"cell": {"a": 3.7, "c": 7.458}, "sites": [["Y", "1a", 0, 0, 0], ["Sc", "1b", 0, 0, 0.5], ["Mg", "2h", 0.5, 0.5, 0.2699]], "relaxed_in": "r²SCAN", "starting_structure": "a calculated one from the Alexandria database"}, "values": {"magnetic_order": "ferromagnetic", "kind_of_order_is_decided_in_this_method": false, "net_moment_μB_per_formula_unit": 0.25, "magnetisation_T": 0.028, "site_moments_μB": {"Y": -0.06, "Sc": 0.21}, "spin_polarisation_at_fermi_level_percent": -9, "list_of_orders": [{"order": "spins opposed in half of the Sc–Sc pairs at 3.69 Å", "energy_meV_per_magnetic_atom": -1.0}, {"order": "parallel spins", "energy_meV_per_magnetic_atom": 0}, {"order": "no moments", "energy_meV_per_magnetic_atom": 1.8}]}, "ground_state": {"method": "r²SCAN", "program": "dft", "energy_above_hull_meV_per_atom": 12}, "notes_on_the_results": {"notes": ["By their coarse meshes of k-points, the list's energies can be several meV off.", "The polarisation is averaged over about 0.1 eV, and is negative since it favours the minority spin.", "The magnetic order is undecided, since the lowest states are too close to rank with confidence. The values are for one of them. DFT often gives a metal weak moments that the real one lacks, so this one's may not be real.", "This is the lowest state found from seven collinear starts. The list's distances and energies, per Sc, are from rougher runs with fewer k-points, on the structure relaxed from parallel spins. With the two compared states relaxed and with the full k-points, the best other state lies 0.4 meV per Sc higher."]}}